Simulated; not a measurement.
{"defect": "a vacancy of O", "passivant": "F", "place": "1.1 Å into the amorphous Al₂O₃ from interface 2, the N face, (000-1), of Al₀.₂₅Ga₀.₇₅N under Al₂O₃", "stack": "Al₂O₃ on Al₀.₂₅Ga₀.₇₅N(0001)", "series": ["the passivants of one O vacancy (at O187, a vacancy of O) in a stack of Al₂O₃ on Al₀.₂₅Ga₀.₇₅N(0001), by the passivant", "F, at the vacancy that O187 leaves in a stack of Al₂O₃ on Al₀.₂₅Ga₀.₇₅N(0001), and in stacks of the same bonding, by the channel's share of Al"], "model": "The clean cell has 285 atoms and is 11.5 × 11.5 Å in the plane. It repeats 13 Å of Al₀.₂₅Ga₀.₇₅N and 11 Å of amorphous Al₂O₃, with no vacuum. The cell is a periodic stack of 13 Å of Al₀.₂₅Ga₀.₇₅N(0001), at GaN's r²SCAN lattice in the plane, and 11 Å of amorphous Al₂O₃, of about 3.2 g/cm³. The alloy's Al atoms lie at random, while its band edges are those of an ordered crystal. The channel's two faces have 12 N–Al, 10 Ga–O, 4 Al–O, 3 N–H and 1 Ga–H bonds. The film has just enough oxygen to close every shell. The learned potentials NEP89 and PET-MAD melted the film and cooled it over about 110 ps, with restraints that kept the faces' chosen bonds, the layers and a small dipole, and hindered its crystallising. It was chosen from several such quenches for a clean gap and a weak field in the channel, in r²SCAN, as Al₂O₃ on GaN(0001), whose elements were then changed. r²SCAN made and undid 24 defects in it, to let it settle, and relaxed its atoms and its period. A real interface has many local structures, and this is only one model. The disorder of so small a cell leaves a built-in field of about 0.6 V/nm in the film, in HSE06, which shifts its levels with depth. The Al₂O₃ has partly ordered, following the crystal, with its O in five planes, so it is no true glass, though its band edges are taken as the glass's.", "method": "Plane-wave PAW DFT in our DFT code, with waves that fade out about a cutoff of 510 eV and end at 561, the one k-point (¼, ¼, ¼) and 0.01 eV of Gaussian smearing. The meta-GGA r²SCAN and the screened hybrid HSE06 each relaxed all the atoms, at a fixed lattice. The learned potential PET-MAD, which knows no charge, relaxed 106 starts of the bare defect and 46 with the passivant, and proposed their forms. Rough neutral single points, and then the relaxed states' orbitals, suggested which charges could be stable with the Fermi level between about -0.9 and 4.5 eV on HSE06's scale below. No charge past ±4 was tried, nor past ±2 in a cell that differs from the clean one only by an O atom or an added H. r²SCAN relaxed the likeliest forms, and any that were built by rule, with the charge +2, +1, 0, −1 or −2 when bare and +1 or 0 with the passivant. In each charge that the bare defect or the passivated one held, it also relaxed any new form among the lowest two that another learned potential found from those forms and 32 or more distortions. For the bare and the passivated defect that search had two rounds, whose starts and forms are counted together, repeats included. The second had more and other distortions, and handed up to twice as many forms to r²SCAN. HSE06 relaxed the lowest of them, and further starts. Each charge's lowest state was then solved again with a free spin and a search for lower electronic states. A charge counts only if it stays at the defect, and its periodic images are removed by this study's own solution of Komsa and Pasquarello's model for layered dielectrics. The single points are only of the charges that HSE06 holds. So small a cell can't show a shallow level. A layer's band edges are calculated apart, in the same functional on a k-mesh, and lined up by the potential at its inner atoms. They are the bulk material's, and lack a thin layer's confinement, though a monolayer's are those of the lone sheet. A crystal's have r²SCAN's shift from spin–orbit coupling, which nothing else has, and a glass's lie in the tails of its bands. No energy has vibrations or temperature.", "known_errors": "Against 10 measured activation energies of H₂'s reaction with dangling bonds and of the H's loss, with zero-point terms, HSE06 was 0.35 eV off on average (16% of their size). That missed our marks, but beat predicting no change between like cases. The others' mean misses were: HISS 0.36 eV (17%), r²SCAN 0.39 eV (18%). At the Si and Ge of a channel, its barriers counted from H₂ in the gas were on average 0.33 eV too low (21%), and its energies to free an H atom 0.48 eV too high (18%). Some of the measured barriers count from H₂ dissolved in the oxide, which could move that first error by 0.1 eV (6%) either way. Those are all in Si, SiGe, SiC or SiO₂, and no other material's, passivant's or step's energy was checked. r²SCAN's anharmonic X–H stretches were on average 2.6% from 12 measured ones, some of them on free surfaces. That failed our check, as it did no better between like cases than predicting no change. Against 10 measured levels of dangling bonds at Si and SiC under SiO₂, HSE06 was 0.58 eV off on average (28% of the gap). That failed our check, as it did no better between like cases than predicting no change. On Si its +1/0 levels were on average 0.31 eV too low (28%), and its 0/−1 levels 0.13 eV too high (12%). On SiC those of a C adatom over a second-layer C, which may not be the measured centre, were 2.01 eV too high (62%). On the hollow site, which was tried afterwards, its +1/0 level was 0.43 eV too low (13%), and its 0/−1 level 0.92 eV too high (28%). Against 46 measured levels of main-group defects in bulk crystals, placed in the middle of such stacks' channels, HSE06 gave a value for 43, and was 0.13 eV off on average (7% of the gap). That missed our marks, but beat predicting no change between like cases. Against 24 measured levels of transition metals placed likewise, HSE06 was 0.18 eV off on average (13% of the gap). That passed our check. Against 9 measured levels in insulators, which are less surely assigned, HSE06 gave a value for 7, and was 0.54 eV off on average (8% of the insulator's calculated gap), mostly too low. That missed our marks, but beat predicting no change between like cases. Against 36 measured valence offsets at insulators, HSE06 was 0.73 eV off on average (36% of their size), mostly too low. That missed our marks, but beat predicting no change between like cases. HSE06's isotropic hyperfine couplings were a median of 22% from 9 measured ones. That missed our marks, but beat predicting no change between like cases. This stack's HSE06 barrier for holes from Al₀.₂₅Ga₀.₇₅N into amorphous Al₂O₃, at its (0001) face, is 0.77 eV (77%) under the median of 2 laboratories' measurements. This stack's HSE06 barrier for electrons from Al₀.₂₅Ga₀.₇₅N into amorphous Al₂O₃, at its (0001) face, is 0.64 eV (30%) under one laboratory's measurement. A 4×4 k-mesh moved r²SCAN's formation energies of seven defects by up to 0.03 eV (about 1%) in a stack on Si that is 12 Å wide, and a Si vacancy's by 0.18 eV (about 5%) in one of 11 Å. The search for forms had one round unless the method says two, and it can miss a lower one, above all in a glass. After one round, a harder search put some charge over 0.1 eV lower in r²SCAN in 18 of 70 random defects, by 0.55 eV on average (19% of those formation energies) and up to 1.3. After two, a third round did so in 8 of 50 others, by 0.47 eV on average (23% of those formation energies) and up to 1.0. A state with fewer than two unpaired electrons had our DFT code's light search for lower electronic states, and its standard one lowered none of 180 such states. In 139 defects, VASP's r²SCAN levels on the same structures differed by 0.02 eV on average (0.8% of the first layer's HSE06 gap). In 73 cases drawn at random, a wider search from another seed found a passivated form over 0.1 eV lower in r²SCAN for 21, by up to 3.44 eV (74% of its binding energy). In 69 cases, VASP's r²SCAN binding energy on the same structures differed by 0.03 eV on average (0.5%).", "notes": ["The lone interstitial: In HSE06's charge −1 it brings the new bonds Al173–O243, Al192–O263, Al248–F286 and Al252–F286.", "Bare: In r²SCAN charge +2 lies 3.82 eV lower, by its relaxation alone, once the defect has moved to a site nearby, which isn't counted here.", "Bare: In HSE06's charge +1, 0, −1 and −2 a neighbouring N has moved into the vacant site and left its own, which makes another defect. So a level between such a charge and another joins two different defects.", "Bare: No vacancy was annealed. An ionic glass can close up around an ionised one, so charge +2 may reach lower forms, which would raise its levels. In two bulk cells of amorphous IGZO, anneals gained 0.5 to 0.9 eV, though much of that may have been the glass's own ageing.", "Bare: The defect may have further levels in its own layer's wider gap, since a charge whose orbital lies in the bands of Al₀.₂₅Ga₀.₇₅N can't be kept on it here.", "Bare: A level within about 1 eV of an edge of amorphous Al₂O₃ may be that of a carrier which the glass traps by itself, beside the defect.", "Bare: At a level outside the gap of Al₀.₂₅Ga₀.₇₅N, one of the two charges would in time give its carrier to those bands. It stays at the defect here, since this thin cell's gap is wider or its own atoms hold it.", "With the passivant: Other charges were tried only in r²SCAN, which gave none that HSE06 took up. This cell can't show a shallow level.", "With the passivant: The defect may have further levels in its own layer's wider gap, since a charge whose orbital lies in the bands of Al₀.₂₅Ga₀.₇₅N can't be kept on it here."], "conventions": "Edges, levels and orbitals count from each functional's own valence edge of Al₀.₂₅Ga₀.₇₅N, where that layer comes nearest to the bare defect, though a lone interstitial inside that layer counts from the edge at its own place. A built-in field makes that edge vary with depth, which moves any energy that changes the charge. A binding energy is what it takes to remove the passivant, and a reaction energy is negative where passivation gives energy off. An energy at an edge or at mid-gap has the Fermi level there in Al₀.₂₅Ga₀.₇₅N, and each defect in its lowest held charge. Atoms keep their numbers in the clean stack, added ones follow those, and z runs across the layers. Each near atom is at its periodic image nearest the defect, so a bond may cross the cell's edge. An IAO charge is an atom's charge in our DFT code's intrinsic atomic orbitals.", "band_edges_eV": {"HSE06": {"Al₀.₂₅Ga₀.₇₅N": {"valence": 0.0, "conduction": 3.71}, "amorphous Al₂O₃": {"valence": -0.94, "conduction": 4.5}}, "HISS": {"Al₀.₂₅Ga₀.₇₅N": {"valence": 0.0, "conduction": 4.6}, "amorphous Al₂O₃": {"valence": -1.17, "conduction": 5.33}}, "TASK": {"Al₀.₂₅Ga₀.₇₅N": {"valence": 0.0, "conduction": 3.67}, "amorphous Al₂O₃": {"valence": -0.75, "conduction": 5.37}}, "r²SCAN": {"Al₀.₂₅Ga₀.₇₅N": {"valence": 0.0, "conduction": 2.89}, "amorphous Al₂O₃": {"valence": -0.68, "conduction": 3.7}}, "G₀W₀ from HSE06, in the bulk crystal, on HSE06's scale, with no like correction to the defect's levels": {"known_error": "G₀W₀'s edges aren't shown to be better than the hybrids'. It has no vertex terms or vibrations, its gap of Si is 1.41 eV, or 26% over the 1.12 measured at room temperature, and a start from r²SCAN made seven crystals' gaps 6 to 15% narrower.", "Al₀.₂₅Ga₀.₇₅N": {"valence": -0.83, "conduction": 3.65}}}, "binding_energy_eV": {"against a free F atom": {"with both in charge +1": {"HSE06": 7.07, "HISS": 7.36, "r²SCAN": 7.24}, "at the valence edge": {"HSE06": 5.14, "HISS": 5.05, "r²SCAN": 6.03}, "at mid-gap": {"HSE06": 6.73, "HISS": 7.0, "r²SCAN": 6.75}, "at the conduction edge": {"HSE06": 4.88, "HISS": 4.6, "r²SCAN": 5.31}}, "against interstitial F, as found at one place 5.2 Å into the amorphous Al₂O₃": {"at the valence edge, where HSE06 gives that the charge −1": {"HSE06": 3.44, "r²SCAN": 3.46}, "at mid-gap, where HSE06 gives that the charge −1": {"HSE06": 3.17, "r²SCAN": 2.73}, "at the conduction edge, where HSE06 gives that the charge −1": {"HSE06": -0.54, "r²SCAN": -0.16}}}, "reaction_energy_at_mid-gap_eV": {"exchanging atoms with F₂ molecules": {"HSE06": -5.96, "HISS": -6.35, "r²SCAN": -5.9}, "from HF, giving off 1/2 H₂": {"HSE06": -3.05, "HISS": -3.31, "r²SCAN": -3.08}}, "effect on the gap of Al₀.₂₅Ga₀.₇₅N": {"bare, it has a deep level in the gap; with the passivant, it has the charge +1 across the gap, as a fixed charge or an ionised donor": ["HSE06", "HISS", "r²SCAN"]}, "lowest_held_charges_as_the_Fermi_level_rises_through_that_gap": {"bare": {"HSE06": ["+2", "0"], "HISS": ["+2", "0", "−1"], "TASK": ["+2", "0", "−1"], "r²SCAN": ["+2", "0"]}, "passivated": {"HSE06": ["+1"], "HISS": ["+1"], "r²SCAN": ["+1"]}}, "charge_transition_levels_eV": {"bare": {"+2/+1, which are never the lowest together in HSE06": {"HSE06": 1.93, "HISS": 2.3, "TASK": 1.03, "r²SCAN": 1.2}, "+2/0": {"HSE06": 1.72, "HISS": 2.12, "TASK": 1.0, "r²SCAN": 1.08}, "+1/0, which are never the lowest together in HSE06": {"HSE06": 1.52, "HISS": 1.94, "TASK": 0.97, "r²SCAN": 0.97}, "0/−1": {"HSE06": 3.99, "HISS": 4.5, "TASK": 3.61, "r²SCAN": 3.31}, "−1/−2": {"HSE06": 4.33, "HISS": 4.86, "TASK": 4.03, "r²SCAN": 3.72}}, "passivated": "No deep level was found."}, "agreement_of_the_functionals": {"spread_of_the_binding_energy_at_mid-gap": "0.27 eV, or 4% of HSE06's binding energy", "all_give_the_reaction_with_the_elements_one_sign": true, "all_give_one_effect_on_the_gap": true}, "bare_at_mid-gap_in_HSE06": [{"charge": "0", "net_spin_moment_mu_B": 0, "atoms": [{"atom": "Al208", "bonds_angstrom": {"O264": 1.782, "N11": 1.79, "N14": 1.851, "O269": 1.87}, "bond_angles_degrees": [101.1, 103.3, 106.1, 109.2, 110.8, 124.3], "iao_charge": 1.18, "iao_charge_in_the_clean_stack": 1.27}, {"atom": "Al183", "bonds_angstrom": {"N11": 1.821, "O216": 1.834, "O270": 1.884, "N12": 1.985, "O184": 2.011}, "iao_charge": 1.19, "iao_charge_in_the_clean_stack": 1.26}, {"atom": "Al251", "bonds_angstrom": {"N11": 1.772, "O250": 1.783, "O198": 1.821, "O285": 1.833}, "bond_angles_degrees": [97.2, 104.5, 110.8, 110.9, 114.9, 116.8], "iao_charge": 1.25, "iao_charge_in_the_clean_stack": 1.26}, {"atom": "N11", "bonds_angstrom": {"Al251": 1.772, "Al208": 1.79, "Al183": 1.821}, "bond_angles_degrees": [111.7, 117.9, 129.0], "iao_charge": -1.15, "iao_charge_in_the_clean_stack": -0.86}, {"atom": "Ga25", "bonds_angstrom": {"N7": 1.961, "N40": 1.976, "N10": 1.987}, "bond_angles_degrees": [105.7, 107.6, 111.8], "iao_charge": 0.65, "iao_charge_in_the_clean_stack": 0.83}, {"atom": "Ga26", "bonds_angstrom": {"N41": 1.951, "N12": 1.957, "N8": 1.987}, "bond_angles_degrees": [106.1, 106.3, 106.4], "iao_charge": 0.65, "iao_charge_in_the_clean_stack": 0.83}, {"atom": "Ga29", "bonds_angstrom": {"N14": 1.96, "N44": 1.962, "N13": 1.976}, "bond_angles_degrees": [102.9, 106.4, 109.0], "iao_charge": 0.67, "iao_charge_in_the_clean_stack": 0.84}], "distances_across_the_defect_angstrom": {"Al208–Al183": 2.99, "Al183–Al251": 3.08, "Al208–Al251": 3.21}, "new_bonds_angstrom": {"N11–Al183": 1.82, "N11–Al208": 1.79}, "broken_bonds_angstrom": {"N11–Ga25": 4.31, "N11–Ga26": 3.15, "N11–Ga29": 3.06}, "largest_move_of_a_host_atom_angstrom": {"within 5 Å": 2.5, "beyond": 0.13}, "localised_orbitals": [{"eV": 0.16, "spin": "both", "filling": 1.0, "share_on_the_near_atoms": 0.7, "largest_shares": {"N11": 0.34, "N14": 0.08, "N12": 0.07, "Ga29": 0.06}}, {"eV": 0.95, "spin": "both", "filling": 1.0, "share_on_the_near_atoms": 0.59, "largest_shares": {"N11": 0.3, "Ga25": 0.12, "Ga26": 0.11, "Ga29": 0.1}}], "included_correction_for_periodic_images_eV": 0.0}], "passivated_in_HSE06": [{"charge": "+1", "net_spin_moment_mu_B": 0, "atoms": [{"atom": "F286", "bonds_angstrom": {"Al208": 1.767, "Al183": 1.854}, "bond_angles_degrees": [130.7], "iao_charge": -0.47}], "new_bonds_angstrom": {"Al183–F286": 1.85, "Al208–F286": 1.77, "O219–Al251": 1.95}, "largest_move_of_a_host_atom_angstrom": {"within 5 Å": 0.62, "beyond": 0.17}, "included_correction_for_periodic_images_eV": 0.13, "near_atoms_angstrom": {"F286": [0.0, 0.0, 0.0], "Al208": [1.65, 0.41, 0.47], "Al183": [-1.58, 0.95, 0.2], "O184": [-1.64, 0.88, -1.71], "O216": [-0.92, 2.59, -0.08], "Al251": [-0.67, -2.68, -0.09], "N14": [1.59, 0.26, 2.27], "N12": [-1.53, 0.99, 2.11], "O264": [2.72, -0.83, -0.11], "O250": [-0.6, -2.09, -1.87], "O269": [1.93, 2.12, 0.07], "N11": [-0.6, -2.12, 1.91], "O237": [1.58, -0.03, -2.67], "Ga30": [0.22, 1.5, 2.86], "Al236": [-1.01, 2.47, -1.86], "Al259": [0.61, 3.27, 0.47], "Ga29": [1.12, -1.6, 2.73]}}], "higher_forms_with_the_passivant": {"charge +1": {"r²SCAN": [{"eV_higher": 0.56, "net_spin_moment_mu_B": 0, "new_bonds_angstrom": {"Al183–F286": 1.84, "O185–Al236": 1.82, "Al208–O216": 1.89, "O219–Al251": 2.18, "Al251–F286": 1.9}, "broken_bonds_angstrom": {"O185–Al255": 2.5, "O216–Al236": 2.87, "Al220–O282": 2.64, "O237–Al240": 2.58}}]}}, "charges_tried_and_not_held_with_the_passivant": {"r²SCAN": {"0": "an electron lay in the stack's own empty states, wholly or in part"}}, "run_times": ["r²SCAN relaxation in our DFT code, 38 runs (284 to 286 atoms): 55 to 692 s each on 16 vCPUs (AMD EPYC, Intel Xeon).", "search of the defect's forms with the learned potential PET-MAD, 6 runs (284 to 286 atoms): 171 to 624 s each on 16 vCPUs (AMD EPYC, Intel Xeon).", "r²SCAN single point with a search for lower states in our DFT code, 8 runs (284 to 286 atoms): 111 to 322 s each on 16 vCPUs (AMD EPYC).", "r²SCAN rough single points on the proposed forms in our DFT code, 19 runs (284 to 286 atoms): 34 to 158 s each on 16 vCPUs (AMD EPYC, Intel Xeon 6975P-C).", "relaxations with a learned potential, and not DFT, 14 runs (284 to 286 atoms): 8 to 23 s each on one shared H100.", "HSE06 relaxation in our DFT code (285 atoms): 322 s on 16 vCPUs (AMD EPYC).", "HSE06 single point with a search for lower states in our DFT code, 6 runs (284 to 285 atoms): 35 to 64 s each on one H200.", "HSE06 relaxation in our DFT code, 2 runs (284 to 285 atoms): 15 to 24 s each on one H100.", "HSE06 relaxation in our DFT code, 6 runs (284 to 286 atoms): 16 to 31 s each on one H200.", "HISS single point with a search for lower states in our DFT code, 6 runs (284 to 285 atoms): 54 to 75 s each on one H200.", "TASK single point with a search for lower states in our DFT code, 6 runs (284 to 285 atoms): 141 to 430 s each on 16 vCPUs (AMD EPYC).", "r²SCAN relaxation in our DFT code, 5 runs (285 atoms): 11 to 14 s each on one H100.", "r²SCAN single point with a search for lower states in our DFT code (285 atoms): 13 s on one H100.", "HSE06 single point with a search for lower states in our DFT code, 2 runs (285 to 286 atoms): 37 to 39 s each on one H100.", "HISS single point with a search for lower states in our DFT code (285 atoms): 63 s on one H100."]}